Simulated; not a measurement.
{"formula": "ScTiNi2Sn2", "space_group": "R3m", "property": "optical response and colour of a metal", "method": {"name": "r²SCAN", "program": "dft", "known_error": "In our tests on 21 metals, its reflectance near 633 nm missed the measured one by 4 percentage points in the median, but by 19 to 28 in copper, TiN and AuAl₂, and in an earlier test by 38 in VN."}, "notes": ["The spectrum is that of independent particles, without local fields or spin–orbit coupling. The free electrons' damping isn't calculated, but taken as 0.1 eV. The transitions between bands are smeared by 0.1 eV, and their lifetimes, which would smooth peaks and dips, are left out.", "A reflectance is a flat surface's at normal incidence, and the colour is that of its mirror reflection in daylight. They and ε are means over polarisations. The film is free-standing and has that mean ε, and the sunlight is AM1.5G. The sphere is far smaller than the wavelength, and a value for a range is a mean over photon energy. The dip is the lowest clear local minimum from 390 to 750 nm, and its place is only rough.", "The lowest plasmon is taken as the first energy at which ε₁ rises through zero with an ε₂ under 2, or under 5 if that zero is sharp. The strongest peak of energy loss can lie far higher. Over 8 eV ε₁ often grazes zero, so the plasmon can be many eV wide, and another zero could have counted. Its energy hasn't been tested against measurement."], "structure": {"cell": {"a": 4.242, "c": 20.988}, "sites": [["Sc", "3a", 0, 0, 0], ["Ti", "3a", 0, 0, 0.4977], ["Ni", "3a", 0, 0, 0.1266], ["Ni", "3a", 0, 0, 0.6196], ["Sn", "3a", 0, 0, 0.2464], ["Sn", "3a", 0, 0, 0.7512]], "relaxed_in": "r²SCAN", "starting_structure": "a calculated one from the Materials Project"}, "values": {"unscreened_plasma_energy_of_free_electrons_eV": 2.57, "least_unscreened_plasma_energy_over_polarisations_eV": 2.14, "polarisation_of_plasmon_and_onset": "across c", "lowest_plasmon_eV": 14.94, "interband_onset_eV": null, "reflectance_percent": {"450 nm": 48, "550 nm": 49, "633 nm": 51, "650 nm": 52}, "permittivity_at_633_nm": {"ε1": 9.1, "ε2": 22}, "dip_in_reflectance": {"wavelength_nm": 580, "reflectance_percent": 46}, "interband_ε2": {"0.5 eV": 25, "0.75 eV": 8.0, "1 eV": 3.5, "1.25 eV": 4.6, "1.5 eV": 13, "2 eV": 20, "3 eV": 18, "5 eV": 8.9}, "colour_CIELAB": {"L*": 76, "a*": -2, "b*": 1, "C*": 2}, "sunlight_absorbed_by_an_opaque_piece_percent": 53, "daylight_through_a_10_nm_film_percent": 21, "width_of_hyperbolic_range_eV": 0.0, "absorption_of_a_small_sphere_in_water_um2_per_um3": {"400 to 700 nm": 11, "700 to 1350 nm": 2.3}, "mean_interband_ε2_from_800_to_2500_nm": 8.6}, "ground_state": {"method": "r²SCAN", "program": "dft", "energy_above_hull_meV_per_atom": 6, "magnetic_order": "none"}, "notes_on_the_results": {"notes": ["The free electrons' plasma energy is 2.57 eV (2.8 across c and 2.1 along c). The plasmon is given for light polarised across c, where the crystal conducts best. That polarisation's ε₁ first rises through zero at 0.78 eV, but with an ε₂ of 9.8 that is too damped to count as a plasmon. The lowest zero that is sharp, or has little loss, is the plasmon at 14.94 eV.", "Up to 8 eV, the mean ε₂ of the transitions between bands has local peaks of 25 at 1.8 eV and 5.6 at 7.1 eV. For light polarised across c, the ε₂ of the transitions between bands is already over 1 at 0.3 eV, the lowest energy that is looked at, so no onset is given. A clear window, in which it stays under 1 just above the plasmon, is looked for only where the plasmon lies under 5 eV.", "Between 0.5 and 5 eV, a small sphere of it in water absorbs with its most prominent peak at 0.77 eV, where its cross-section for each volume is 8.7 μm² per μm³ and ε is −1.0 + 6.5i for the polarisation that absorbs most. By 5 eV that cross-section has risen further, to 60. The sphere's plasmon needs ε₁ near −3.5 and a small ε₂.", "From 2.99 eV to 3.78 eV, ε₁ is negative for one polarisation and positive for another, and that is the widest of several such stretches. But to count as hyperbolic it has to be larger in size than ε₂ in both, and no such range is 0.05 eV wide. Within that stretch it comes nearest at 3.08 eV, where ε is 2.4 + 13i across c and −3.2 + 20i along c."]}, "run_times": {"this_property": ["r²SCAN single point with independent-particle optics (6 atoms, 500 k-points, 97 bands, k·p interpolation between the k-points): 63 s on 4 vCPUs (AMD EPYC)."]}}